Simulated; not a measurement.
{"formula": "GdGeSbO6", "space_group": "P312", "property": "refractive index and optical absorption", "method": {"name": "r²SCAN by independent particles, moved to HSE06's gap, without excitons, local fields, phonons or spin–orbit coupling", "program": "dft", "known_error": "We have no test on magnets, and in our tests on 54 other crystals with direct gaps over 1.2 eV, it missed the refractive index measured below the gap by 3% on average."}, "notes": ["In a magnet one shift for all transitions is crude, and those within an ion's own shell, which colour many such crystals, are missing. If p, d or f levels of Sb form a band edge, spin–orbit coupling mixes them, which can shrink the spread between polarisations. r²SCAN misplaces the f levels of Gd, so the transitions from or to them are unreliable.", "The remaining notes are on the crystal's structure and ground state.", "The gap in r²SCAN is typically 20 to 30% too narrow, by our tests.", "r²SCAN can choose the wrong magnetic order, or give one to a crystal that really has none."], "caution": "The crystal's structure or ground state is in some doubt; see the notes after the results.", "structure": {"cell": {"a": 5.091, "c": 4.984}, "sites": [["Gd", "1a", 0, 0, 0], ["Ge", "1d", "1/3", "2/3", 0.5], ["Sb", "1f", "2/3", "1/3", 0.5], ["O", "6l", 0.0118, 0.3726, 0.2848]], "relaxed_in": "r²SCAN", "starting_structure": "a calculated one, made by putting other elements into a structure from the Materials Project or the Crystallography Open Database and relaxing it with the learned potential PET-OMat"}, "values": {"refractive_index_at_long_wavelengths": 1.88, "electronic_permittivity": 3.53, "refractive_index_at_589_nm": 1.9, "refractive_index_at_589_nm_by_polarisation": {"across c": 1.92, "along c": 1.88}, "birefringence_at_long_wavelengths": 0.033, "birefringence_at_589_nm": 0.034, "abbe_number": 50, "onset_of_direct_absorption_at_1_per_μm_eV": 5.77, "onset_above_band_gap_eV": 0.34, "onset_of_direct_absorption_at_10_per_μm_eV": 6.25, "direct_absorption_at_589_nm_per_μm": 0, "efficiency_of_an_ideal_solar_cell_0.5_μm_thick_by_direct_absorption_percent": 0.0}, "ground_state": {"method": "r²SCAN", "program": "dft", "energy_above_hull_meV_per_atom": 0, "magnetic_order": "ferromagnetic", "kind_of_order_is_decided_in_this_method": false}, "notes_on_the_results": {"notes": ["Every transition is moved up by 1.17 eV, which makes the least direct gap 5.66 eV, as in HSE06. The band gap in HSE06 is 5.43 eV, and without phonons nothing is absorbed between the two.", "The transition across r²SCAN's least direct gap, at Γ, is allowed: its Kane energy 2|p|²/m is 2.22 eV, as a mean over polarisations (0.00 across c and 6.7 along c). Another strong transition lies only 0.12 eV higher, and isn't counted.", "Some polarisation reaches 1 per μm at 5.68 eV, and at 5.80 eV all of them do, a spread of 0.11 eV. By axis, it is first reached at 5.80 eV across c and 5.68 eV along c.", "Up to 13 eV, the mean ε₂, smoothed by 0.1 eV, has peaks of 3.1 at 8.5 eV, 4.8 at 10.4 eV and 4.4 at 12.0 eV.", "The onsets share the error of HSE06's gap. In our tests on crystals other than halides to which it gave 4 to 6 eV, HSE06 missed 14 measured band gaps by 0.4 eV on average, nearly always too narrow, and 28 edges of absorption by as much, either way.", "The remaining notes are on the crystal's structure and ground state.", "The magnetic order is undecided, since the lowest states are too close to rank with confidence.", "The gap depends on the order: in r²SCAN and on the same k-points, another state, with opposed spins and no net moment, has a gap that is 0.07 eV wider."]}, "run_times": {"this_property": ["HSE06 single point with band energies (9 atoms, 4×4×4 k-mesh, bands at 2 k-points, spin-polarised): 24 s on 16 vCPUs (AMD EPYC).", "r²SCAN single point with independent-particle optics (9 atoms, 8×8×8 k-mesh, 83 bands, k·p interpolation between the k-points, spin-polarised): 92 s on 4 vCPUs (Intel Xeon).", "r²SCAN single point with independent-particle optics (9 atoms, 8×8×8 k-mesh, 1 k-point for the optics, 28 empty bands, spin-polarised): 2.0 min on 4 vCPUs (Intel Xeon).", "Together these used 20 vCPU-minutes."]}}